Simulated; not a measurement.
{"formula": "CsZnCl3", "space_group": "C2/m", "property": "refractive index and optical absorption", "method": {"name": "r²SCAN+rVV10 by independent particles, moved to HSE06's gap, without excitons, local fields, phonons or spin–orbit coupling", "program": "dft", "known_error": "In our tests on 54 crystals with direct gaps over 1.2 eV, it missed the refractive index measured below the gap by 3% on average, while Abbe numbers were about a quarter too high, and absorption near the edge was often only half the measured."}, "notes": ["The onsets rest on HSE06's gap, which is too narrow in such halides, and leave out excitons, which lower a real edge and so take back part of that error. In our tests on five, that gap lay from 1.5 eV under the measured edge of absorption to 0.3 above it.", "The remaining notes are on the crystal's structure and ground state.", "The gap of a halide in r²SCAN+rVV10 is typically 25 to 35% too narrow, by our tests."], "caution": "The crystal's structure or ground state is in some doubt; see the notes after the results.", "structure": {"cell": {"a": 11.266, "b": 9.698, "c": 5.467, "beta": 90.75}, "sites": [["Cs", "4i", 0.1802, 0, 0.271], ["Zn", "4g", 0, 0.3365, 0], ["Cl", "4i", 0.3927, 0, 0.777], ["Cl", "8j", 0.1167, 0.2121, 0.7634]], "relaxed_in": "r²SCAN+rVV10", "starting_structure": "a calculated one from the Open Quantum Materials Database"}, "values": {"refractive_index_at_long_wavelengths": 1.68, "electronic_permittivity": 2.81, "refractive_index_at_589_nm": 1.7, "refractive_index_at_589_nm_by_polarisation": {"at 41° from a": 1.67, "at 40° from c": 1.71, "along b": 1.71}, "birefringence_at_long_wavelengths": 0.034, "birefringence_at_589_nm": 0.037, "abbe_number": 47, "onset_of_direct_absorption_at_1_per_μm_eV": 6.13, "onset_above_band_gap_eV": 0.08, "onset_of_direct_absorption_at_10_per_μm_eV": 6.76, "direct_absorption_at_589_nm_per_μm": 0, "efficiency_of_an_ideal_solar_cell_0.5_μm_thick_by_direct_absorption_percent": 0.0}, "ground_state": {"method": "r²SCAN+rVV10", "program": "dft", "energy_above_hull_meV_per_atom": 12, "magnetic_order": "none"}, "notes_on_the_results": {"notes": ["Every transition is moved up by 0.89 eV, which makes the least direct gap 6.05 eV, as in HSE06. That is also its band gap.", "The transition across r²SCAN+rVV10's least direct gap, at Γ, is allowed: its Kane energy 2|p|²/m is 2.01 eV, as a mean over polarisations.", "Some polarisation reaches 1 per μm at 6.06 eV, and at 6.23 eV all of them do, a spread of 0.17 eV. The first polarisation lies at 27° from a and the last along b, 90° apart.", "Up to 13 eV, the mean ε₂, smoothed by 0.1 eV, has peaks of 2.0 at 7.7 eV, 3.9 at 9.4 eV and 3.7 at 12.2 eV.", "The remaining notes are on the crystal's structure and ground state.", "The crystal lies 12 meV per atom above another structure of this formula, one from our own calculations in space group Pnma."]}, "run_times": {"this_property": ["HSE06 single point (10 atoms, 16 k-points): 7 s on 16 vCPUs (Intel Xeon 6975P-C).", "r²SCAN+rVV10 single point with independent-particle optics (10 atoms, 54 k-points, 95 bands, k·p interpolation between the k-points): 51 s on 4 vCPUs (Intel Xeon).", "r²SCAN+rVV10 single point with independent-particle optics (10 atoms, 54 k-points, 1 k-point for the optics, 30 empty bands): 31 s on 4 vCPUs (Intel Xeon).", "Together these used 7.3 vCPU-minutes."]}}